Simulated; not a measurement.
{"series": "Knocking Br, kicked with any ligands of its own, off bare Ge(100), with buckled dimers (p(2×2)), along the normal, after a modification (4 in the cell, or 3.1 per nm²)", "what_changes": "the modifier, and with it the site", "about": "These values are gathered from the members' own records, and the series may have further members that aren't given here. A pair of members is compared in the methods that have both. The methods disagree on it if two put it in opposite orders, each by more than any stated margin, and it's otherwise too close to tell if one is within that margin. Signs are counted likewise. A percentage is null where the mean size is within the margin. Agreement between methods doesn't show that they're right.", "quantities": [{"quantity": "the least kick that takes it off, in eV", "methods_and_checks": ["Molecular dynamics in r²SCAN in VASP, on few k-points, with each threshold found to within 3%. Where surfaces are compared, each has one site, chosen for its few bonds to the host, and beside a foreign atom if any is. It needn't be the easiest site. A group's atoms all get the same velocity, and the threshold for a recoil of just one of them could be quite different. A sample was searched again in other functionals. Three thresholds in r²SCAN were checked against electron-beam damage. A threshold's largest part is the energy to free an atom, which was checked by 24 elements' cohesive energies, without zero-point or spin–orbit terms. In r²SCAN those are a mean of 0.36 eV (6%) off, and the differences between elements 0.51 eV (25%), of which 94% have the right sign. The three thresholds meet the marks that were set beforehand, but those differences miss theirs, of 20%, so a comparison between elemental solids is rough."], "members": [{"member": "added Br: Br from atom 74, with 1 bond to Ge", "r²SCAN": 3.78}, {"member": "added HBr: Br from atom 54, with 1 bond to Ge", "r²SCAN": 3.83}]}, {"quantity": "the frozen removal energy, in eV", "methods_and_checks": ["In VASP, on few k-points. The energy to take the kicked atoms far away with every atom frozen, theirs and the slab's, as single points on the r²SCAN structure. The slab and the free atoms are each neutral, and each the lowest that a few starting spins led to. The other methods start from r²SCAN's electronic states, and only rVV10 has long-range dispersion. Nothing relaxes, so it's more than a desorption energy. It can't be measured."], "members": [{"member": "added Br: Br from atom 74, with 1 bond to Ge", "r²SCAN": 3.22, "r²SCAN+rVV10": 3.34, "PBEsol": 3.39, "RPBE": 2.88, "HSE06": 3.16}, {"member": "added HBr: Br from atom 54, with 1 bond to Ge", "r²SCAN": 3.28, "r²SCAN+rVV10": 3.4, "PBEsol": 3.45, "RPBE": 2.96, "HSE06": 3.22}], "agreement": {"margin": 0.1, "all methods": {"on_each_member's_sign": {"agree": 2, "disagree": 0}, "on_each_pair's_order": {"agree": 0, "disagree": 0, "too_close_to_tell": 1}}, "r²SCAN+rVV10 against r²SCAN": {"on_each_member's_sign": {"agree": 2, "disagree": 0}, "on_each_pair's_order": {"agree": 0, "disagree": 0, "too_close_to_tell": 1}, "mean_difference": 0.12, "mean_absolute_difference_as_percent_of_the_mean_size": 3.7, "mean_absolute_difference_in_changes_between_members_as_percent_of_their_mean_size": null}, "PBEsol against r²SCAN": {"on_each_member's_sign": {"agree": 2, "disagree": 0}, "on_each_pair's_order": {"agree": 0, "disagree": 0, "too_close_to_tell": 1}, "mean_difference": 0.17, "mean_absolute_difference_as_percent_of_the_mean_size": 5.2, "mean_absolute_difference_in_changes_between_members_as_percent_of_their_mean_size": null}, "RPBE against r²SCAN": {"on_each_member's_sign": {"agree": 2, "disagree": 0}, "on_each_pair's_order": {"agree": 0, "disagree": 0, "too_close_to_tell": 1}, "mean_difference": -0.33, "mean_absolute_difference_as_percent_of_the_mean_size": 10.2, "mean_absolute_difference_in_changes_between_members_as_percent_of_their_mean_size": null}, "HSE06 against r²SCAN": {"on_each_member's_sign": {"agree": 2, "disagree": 0}, "on_each_pair's_order": {"agree": 0, "disagree": 0, "too_close_to_tell": 1}, "mean_difference": -0.06, "mean_absolute_difference_as_percent_of_the_mean_size": 1.8, "mean_absolute_difference_in_changes_between_members_as_percent_of_their_mean_size": null}}}]}